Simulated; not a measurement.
{"step": "Al(N(CH3)2)2* → Al(N(CH3)2)* + N(CH3)2*", "face": "θ-CuAl₂(001)", "about": "Part of a network of reactions for the thermal atomic layer deposition of CuAl2 on itself. The slab was cut from the crystal at rev-vdW-DF2's lattice (a = 6.044, c = 4.870 Å), and is 7.1 Å thick, with its lowest 55% of atoms held and Al outermost. In rev-vdW-DF2 it had the lowest surface energy of 29 endings of 9 low-index faces that aren't polar, each in its smallest cell, at chemical potentials midway between those of the film's equilibria with its two neighbouring solids. In rev-vdW-DF2's tests of this slab with Cl, CO and an adatom, a finer k-mesh than the energies' moved an energy of adsorption by up to 0.07 eV (5.8%), a wider cell (where the site was the same) by 0.02 eV (1.8%), and more held layers by 0.10 eV (8.0%), where the percentages are of those energies' mean size. The film is taken to be this form of the crystal, though it may grow in another, or be amorphous.", "method": "Plane-wave PAW DFT in our DFT code. rev-vdW-DF2 made the structures and vibrations, from starts that learned potentials proposed, and r²SCAN+rVV10, optB88-vdW and RPBE are single points on those structures. optB88-vdW is close kin to rev-vdW-DF2, so their agreement shows little, and RPBE has no dispersion, so it binds large fragments too weakly. A star marks what is adsorbed. Each fragment is alone in its cell on a clean face, where a film that grows is crowded and rough. Energies are electronic, with no zero-point energy unless they say so. The slab is Al64Cu24, with its lowest 48 atoms held, in a cell of 1.46 nm² by 25 Å, with a dipole correction. Its k-mesh is 3×3 for structures and 3×3 for energies, which are extrapolated from a Gaussian smearing of 0.2 eV. Each energy had a search for lower electronic states. rev-vdW-DF2's also tested for a magnet, and the other methods have spin only where it found one. Wavenumbers are with the slab held still, so by the reduced mass the stretch of a bond to one of its atoms is too low, by up to about half where that atom is much the lighter. Reactants and products are each at their lowest found, and apart, from runs that aren't among those timed here. Atoms count as bonded within 1.22 times the sum of their covalent radii plus 0.1 Å, and hollows of different stacking aren't told apart.", "search": "The learned potential PET-MAD began 18 scans and 40 guesses with the bonds half made, and refined the lowest, which it also tried at 24 other places. Another learned potential climbed from 32 copies of the lowest tops. DFT tried 3 of the lowest paths, and a lower one may exist. Moves between sites and conformers are taken to be faster than the step. One calculator jumped between all these structures, which is the likely cause of any warning on its trajectory's energy.", "known_errors": ["Against 15 barriers of small molecules on Ru, Rh, Ir and NiAl, derived from measurements (three are those of functionals that match molecular beams, one of them RPBE), the mean absolute error was 0.41 eV (46% of the mean size) in rev-vdW-DF2, 0.50 (55%) in r²SCAN+rVV10, 0.35 (39%) in optB88-vdW and 0.16 (18%) in RPBE. On average rev-vdW-DF2 put the 7 from the gas 0.56 eV (77%) too low, the 5 splittings on the surface 0.29 eV (31%) too low and the 3 recombinations 0.28 eV (22%) too high. In rev-vdW-DF2, 29 differences between them of over 0.2 eV (0.87 on average) were 58% off, and 86% had the right sign. So rev-vdW-DF2 missed our pass mark (0.2 eV and 25%, with differences under 50% off and 85% right in sign). RPBE met it. Trends between faces are barely tested. No measured case had a halogen, a precursor or a large ligand, or was on Mo or a silicide.", "In all 26 whole reactions that were checked against tabulated enthalpies (of metal halides, carbonyls and RuO₄), all four methods put the way from the gaseous precursor to the film too far uphill, by a mean 1.6 to 1.9 eV a molecule (47% to 57% of the mean size). Their spread doesn't show this error, and how it's shared among the steps is unknown.", "A random 162 steps were searched again on PET-MAD alone, about three times as hard and from another seed. In rev-vdW-DF2 its top was over 0.1 eV lower (about 14% of a typical barrier) in 24, and that much higher in 11. Only 10 of the lower ones were converged saddles that lead to the products, and those were at most 0.5 eV lower.", "As a test of the program alone, VASP made r²SCAN+rVV10 single points on the same structures for 1099 steps of smaller fragments without spin. Its barriers differed from our DFT code's by a mean 0.004 eV (0.6% of their mean size), and by at most 0.03."], "outcome": "The top is a saddle that was converged on DFT's forces, with a negative curvature along its mode. DFT relaxations from its two sides gave the structures before and after it. Those could stop at 0.05 eV/Å, so either may be a shelf and no true minimum.", "top_above_the_reactants_eV": {"rev-vdW-DF2": 0.76, "r²SCAN+rVV10": 0.76, "optB88-vdW": 0.78, "RPBE": 0.85, "range": "0.09 eV, 11% of their mean size (0.02 eV without RPBE)"}, "reaction_energy_eV": {"rev-vdW-DF2": 0.31, "r²SCAN+rVV10": 0.15, "optB88-vdW": 0.43, "RPBE": 0.31, "range": "0.28 eV, 93% of their mean size (0.28 eV without RPBE)", "signs": "agree"}, "rates": {"about": "By transition-state theory, at kT/h over the highest in free energy of the top and the two sides, with no tunnelling, diffusion or count of equivalent paths. Where two fragments meet, a constant is per site, and is to be multiplied by both coverages. The adsorbate's atoms vibrate harmonically on a rigid slab, with imaginary modes and those under 50 cm⁻¹ raised to that, which understates the entropy of what is loosely bound.", "°C": [200, 300, 400], "forward": {"rev-vdW-DF2_zero_point_change_to_the_top_eV": -0.05, "rev-vdW-DF2_prefactor_over_the_top_at_300_°C_per_s": "1.4e+13", "log10_rate_constant_per_s": {"rev-vdW-DF2": [5.5, 6.9, 7.8], "r²SCAN+rVV10": [5.5, 6.9, 7.8], "optB88-vdW": [5.3, 6.7, 7.7], "RPBE": [4.5, 6.1, 7.2], "range": [1.0, 0.8, 0.6], "range_without_RPBE": [0.2, 0.2, 0.1]}}, "backward": {"rev-vdW-DF2_zero_point_change_to_the_top_eV": -0.01, "rev-vdW-DF2_prefactor_over_the_top_at_300_°C_per_s": "2.9e+12", "log10_rate_constant_per_s": {"rev-vdW-DF2": [7.7, 8.6, 9.2], "r²SCAN+rVV10": [6.1, 7.2, 8.0], "optB88-vdW": [8.9, 9.5, 10.0], "RPBE": [6.8, 7.8, 8.5], "range": [2.8, 2.3, 2.0], "range_without_RPBE": [2.8, 2.3, 2.0]}}}, "in_rev-vdW-DF2": {"apart": {"Al(N(CH3)2)2*": "Al to 4 Al; N to 1 Al (×2)", "Al(N(CH3)2)*": "Al to 4 Al and 1 Cu; N to 1 Al", "N(CH3)2*": "N to 2 Al"}, "along_the_path": {"before": {"eV_against_the_top_on_the_structures_mesh": -0.79, "parting_Al1–N6_Å": 1.99, "bonded": "Al to 4 Al; N to 1 Al (×2)"}, "top": {"eV_against_the_top_on_the_structures_mesh": 0.0, "parting_Al1–N6_Å": 3.64, "bonded": "Al to 3 Al; N to 1 Al (×2)"}, "after": {"eV_against_the_top_on_the_structures_mesh": -0.36, "parting_Al1–N6_Å": 4.6, "bonded": "Al to 3 Al; N to 2 Al; N to 1 Al"}}, "at_the_top": {"bonds_to_the_slab_Å": {"Al1–Al(s)": [2.57, 2.57, 2.98], "N6–Al(s)": [1.85], "N15–Al(s)": [2.02]}, "own_bonds_Å": {"C2–N6": 1.46, "N6–C7": 1.46, "Al1–N15": 1.97, "C11–N15": 1.48, "N15–C16": 1.48}, "bader_charge_e": "not given, as its basins were doubtful", "work_function_eV": {"clean": 4.06, "with_it": 3.52}, "largest_move_of_a_slab_atom_Å": 0.78, "wavenumbers_cm-1": "59i 81 83 107 111 124 164 169 200 208 228 235 243 249 253 293 303 318 419 493 496 884 932 1015 1030 1063 1071 1093 1106 1130 1133 1203 1218 1378 1378 1399 1403 1404 1415 1417 1428 1433 1434 1445 1448 2851 2853 2888 2893 2893 2901 2943 2944 2945 2946 2995 2996", "structure_Å": "Al1 0.00 0.00 1.93; C2 1.83 3.52 2.72; H3 1.08 4.05 2.12; H4 2.49 4.27 3.20; H5 1.28 2.99 3.54; N6 2.58 2.58 1.91; C7 3.52 1.83 2.72; H8 4.05 1.08 2.12; H9 3.00 1.28 3.54; H10 4.27 2.50 3.19; C11 -0.86 -2.57 2.96; H12 -0.60 -2.31 4.00; H13 -1.63 -3.36 2.98; H14 0.04 -2.95 2.46; N15 -1.38 -1.38 2.24; C16 -2.57 -0.86 2.96; H17 -3.37 -1.62 2.98; H18 -2.31 -0.60 4.00; H19 -2.95 0.04 2.46; Al(s) 1.72 -1.09 0.37; Al(s) -1.76 -1.76 0.29; Al(s) -1.09 1.72 0.37; Al(s) 2.11 2.11 0.18"}}, "notes_on_the_results": {"doubts": ["The top moves an atom of the slab by 0.78 Å, so it doesn't simply lie on the face as that was cut."]}, "run_times": ["a search for a fragment's poses with the learned potential PET-MAD (107 atoms): 696 s on 16 vCPUs (AMD EPYC).", "a search for a step's saddles with the learned potential PET-MAD (107 atoms): 1,128 s on 16 vCPUs (AMD EPYC).", "rev-vdW-DF2 search for a saddle and its ends in our DFT code, with the learned potential PET-MAD choosing the steps, 2 runs (107 atoms): 568 to 1,505 s each on 16 vCPUs (AMD EPYC, Intel Xeon).", "rev-vdW-DF2 relaxation of a slab in our DFT code (88 atoms): 45 s on 16 vCPUs (AMD EPYC).", "rev-vdW-DF2 single point on a slab in our DFT code, with a search for lower electronic states, 3 runs (88 to 107 atoms): 29 to 243 s each on 16 vCPUs (AMD EPYC).", "r²SCAN+rVV10 single point on a slab in our DFT code, with a search for lower electronic states, 2 runs (88 to 107 atoms): 112 to 140 s each on 16 vCPUs (AMD EPYC).", "optB88-vdW single point on a slab in our DFT code, with a search for lower electronic states, 2 runs (88 to 107 atoms): 32 to 160 s each on 16 vCPUs (AMD EPYC, Intel Xeon).", "RPBE single point on a slab in our DFT code, with a search for lower electronic states, 2 runs (88 to 107 atoms): 34 to 94 s each on 16 vCPUs (AMD EPYC, Intel Xeon).", "searches for saddles and their ends with a learned potential, and not DFT (107 atoms): 39 s on one shared H100.", "rev-vdW-DF2 force constants of an adsorbate by finite differences in our DFT code, 4 runs (107 atoms): 561 to 1,121 s each on 16 vCPUs (AMD EPYC, Intel Xeon)."]}